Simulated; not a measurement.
{"formula": "NaBiIn4S8", "space_group": "R3m", "property": "relaxed structure and formation energy", "method": {"name": "r²SCAN+rVV10", "program": "dft"}, "notes": ["A learned potential took the relaxation's first steps, and DFT finished it. No distortion of lower symmetry was looked for, except any that an order of spins or orbitals brings, so the crystal may be unstable against one.", "The values with spin–orbit coupling rest on a further run, with no atom moved. All the others leave it out. In our tests on four compounds of Pb, formation energies lay 0.12 eV per atom below measured enthalpies on average without the coupling, and 0.03 below with it.", "The hull is built from a list of measured and predicted phases of these elements, in the same method. Most of those were relaxed by a learned potential and then loosely by DFT, which in a few left the potential's cell as it was.", "Without spin–orbit coupling, which lowers free atoms of Tl, Pb, Bi and Po, the cohesive energy is too high.", "A label such as In1 counts that element's sites, in the structure's order.", "The formation energy is relative to bcc Na, rhombohedral Bi, fcc In and orthorhombic S₈.", "Our list of phases has no other structure of this formula, so none was compared.", "Without spin–orbit coupling, the gap in r²SCAN+rVV10 of a compound of Pb, Bi or Po can be far wider than the real one, as it is in PbTe and Bi₂Te₃."], "caution": "Some of these results are doubtful; see the notes after them.", "values": {"formation_energy_eV_per_atom": -0.771, "energy_above_hull_meV_per_atom": 51, "cohesive_energy_eV_per_atom": 3.55, "band_gap_eV": 0.29, "gap_is_direct": false, "least_direct_gap_eV": 1.04, "density_g_per_cm3": 4.63, "volume_Å3_per_atom": 24.26, "magnetic_order": "none", "formation_energy_with_spin_orbit_eV_per_atom": -0.745, "band_gap_with_spin_orbit_eV": 0.26, "least_direct_gap_with_spin_orbit_eV": 1.04, "dimensions_of_bonding": 3, "is_polar": true, "nearest_neighbours_Å": {"In–S": 2.51, "Na–S": 2.57, "Bi–S": 2.68}, "neighbours": {"Na": "4 S (1 at 2.57 and 3 at 2.59 Å) [NaS₄ tetrahedron, angles 105 to 113°]", "Bi": "6 S (3 at 2.68 and 3 at 2.91 Å) [BiS₆ octahedron, angles 81 to 96°]", "In1": "4 S (3 at 2.51 and 1 at 2.60 Å) [InS₄ tetrahedron]", "In2": "6 S at 2.57 to 2.77 Å [InS₆ octahedron, angles 84 to 95°]", "S1": "1 Na at 2.57 Å and 3 In at 2.58 Å", "S2": "4 In (1 at 2.60 and 3 at 2.77 Å)", "S3": "3 In (1 at 2.51 and 2 at 2.69 Å) and 1 Bi at 2.91 Å", "S4": "2 In at 2.57 Å, 1 Na at 2.59 Å and 1 Bi at 2.68 Å"}, "shortest_distances_of_other_pairs_Å": {"In–In": 3.72, "Bi–In": 3.75}, "lowest_mixture_of_other_formulas": [{"formula": "NaIn3S5", "space_group": "Pbam", "share_of_atoms": 0.643, "formation_energy_eV_per_atom": -0.932, "structure_is_from": "the Materials Project"}, {"formula": "BiInS3", "space_group": "Pnma", "share_of_atoms": 0.357, "formation_energy_eV_per_atom": -0.623, "structure_is_by_analogy": true}], "energy_above_that_mixture_meV_per_atom": 51}, "structure": {"cell": {"a": 7.79, "c": 19.385}, "sites": [["Na", "3a", 0, 0, 0], ["Bi", "3a", 0, 0, 0.3645], ["In", "3a", 0, 0, 0.7493], ["In", "9b", 0.1593, 0.8407, 0.2062], ["S", "3a", 0, 0, 0.1328], ["S", "3a", 0, 0, 0.6151], ["S", "9b", 0.1608, 0.8392, 0.4642], ["S", "9b", 0.1761, 0.8239, 0.947]], "relaxed_in": "r²SCAN+rVV10", "before_relaxation": {"source": "a calculated one from the Alexandria database", "space_group": "R3m", "cell": {"a": 7.902, "c": 19.612}, "sites": [["Na", "3a", 0, 0, 0], ["Bi", "3a", 0, 0, 0.3652], ["In", "3a", 0, 0, 0.7502], ["In", "9b", 0.1588, 0.8412, 0.2068], ["S", "3a", 0, 0, 0.1337], ["S", "3a", 0, 0, 0.6148], ["S", "9b", 0.1601, 0.8399, 0.4643], ["S", "9b", 0.1772, 0.8228, 0.9475]]}}, "notes_on_the_results": {"notes": ["With a gap as narrow as this crystal's, r²SCAN+rVV10 can put the wrong valley lowest, as it does in Ge.", "Through its 4 S, Na shares corners with 3 Bi and 9 In. Through its 6 S, Bi shares edges with 6 In, and corners with 3 Na and 3 In. Through its 4 S, In1 shares corners with 3 Bi and 9 In (In–S–In 122 to 123°). Through its 6 S, In2 shares edges with 2 Bi and 4 In, and corners with 3 Na and 3 In (In–S–In 122 to 123°).", "No moments survive from a start with parallel spins.", "The band gap is indirect, from a point near k = (0.23, 0.2, 1.48) to Γ. The least direct gap lies at Γ. Here k is in the reciprocal axes of the conventional cell."], "on_the_method": {"known_error": "On compounds with a large volume per atom in our tests, it missed measured formation enthalpies by 0.06 eV per atom and volumes by 1.7% on average. Its competing phases and elements may have used any of our builds. Put on one zero, their energies agreed within 0.13 meV per atom in nine of ten, but about one magnetic run in fifty ended in another state."}}, "run_times": {"relaxation_and_ground_state": ["The learned potential PET-MAD, first guess at the structure, which DFT may not use (14 atoms): 14 s on 4 vCPUs (AMD EPYC).", "r²SCAN+rVV10 single point, 5 runs (14 atoms): from 15 s (50 k-points, light settings) to 26 s (5×5×5 k-mesh) on 4 vCPUs (Intel Xeon), summing to 1.7 min.", "r²SCAN+rVV10 relaxation (14 atoms, 4×4×4 k-mesh, 7 steps): 7 s on 16 vCPUs (AMD EPYC).", "r²SCAN+rVV10 single point with band energies (14 atoms, 4×4×4 k-mesh, bands at 61 k-points): 12 s on 16 vCPUs (AMD EPYC).", "r²SCAN+rVV10 single point with band energies, 2 runs (14 atoms, 4×4×4 k-mesh): 25 s (bands at 18 k-points) and 26 s (bands at 15 k-points) on 4 vCPUs (Intel Xeon).", "r²SCAN+rVV10+SOC single point with band energies (14 atoms, 50 k-points, bands at 9 k-points): 14 s on 16 vCPUs (AMD EPYC).", "Together these used 20 vCPU-minutes."]}}